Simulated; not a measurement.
{"formula": "GeSi2O6", "space_group": "C2/c", "property": "point defect", "of": {"defect": "P on Si's site"}, "method": {"name": "HSE06 supercell at one k-point, with the atoms held where r²SCAN left them after a search in PBEsol, and corrected for its size", "program": "VASP 6.6.1, with our DFT code for the band gap and the permittivities, and pydefect 0.10.1 for the correction"}, "notes": ["Charges from +1 to −1 were calculated, in a supercell of 72 atoms whose images lie 10.5 Å apart. There, at one mean-value k-point, away from Γ, VASP relaxed eleven defect structures with PBEsol, and then, with r²SCAN, the best at each charge that the defect held. A relaxation stops, often at its first step in the second functional, once it is predicted to gain under 4 meV more in the first or 8 meV in the second, and that gain is counted. One that runs out of steps may have up to 50 meV left. The size correction (after Kumagai and Oba) uses a static permittivity of 3.7 to 5.1 by axis.", "Only the nearest neighbours are listed, so longer bonds may be left out.", "The remaining notes are on the crystal's structure and ground state.", "The gap in r²SCAN is typically 20 to 30% too narrow, by our tests."], "caution": "Some of these results are doubtful; see the notes after them.", "structure": {"cell": {"a": 10.458, "b": 10.718, "c": 5.202, "beta": 120.38}, "sites": [["Ge", "4e", 0, 0.2088, 0.25], ["Si", "8f", 0.2117, 0.4201, 0.2928], ["O", "8f", 0.1145, 0.1161, 0.5543], ["O", "8f", 0.1092, 0.297, 0.1539], ["O", "8f", 0.1745, 0.4807, 0.5319]], "relaxed_in": "r²SCAN", "starting_structure": "a calculated one from the Alexandria database"}, "values": {"host_band_gap_eV": 6.63, "stable_charges": [1, -1], "transition_levels": [{"charges": "+1/-1", "above_valence_band_eV": 5.14, "below_conduction_band_eV": 1.49}]}, "ground_state": {"method": "r²SCAN", "program": "our DFT code", "energy_above_hull_meV_per_atom": 42, "magnetic_order": "none"}, "notes_on_the_results": {"notes": ["VASP then ran HSE06 on three of the defect's structures and on the perfect cell, with the atoms held. Those are the states that were stable in r²SCAN or might become so, and the hybrid hasn't tested any other charge. The valence-band top is the perfect cell's highest level, moved by r²SCAN's step from its k-point to the true top, and the gap of 6.6 eV is HSE06's by our DFT code.", "As the Fermi level rises through the gap, the defect's charge goes from +1 to −1. (+1/−1) lies 5.14 eV above the valence-band top and 1.49 eV below the conduction-band bottom. It takes more than one electron at once (negative U), and there the charge 0 lies 0.18 eV higher.", "Counting from the valence-band top, the study from r²SCAN's energies, in the same gap, has (+1/−1) at 5.05 eV.", "At a charge of +1, it has 4 O at 1.53 Å, where Si had 4 O at 1.62 Å. At a charge of −1, it has 4 O at 1.46 to 1.57 Å, where Si had 4 O at 1.62 Å, and lies 0.4 Å off the site, and 2 O atoms have moved 0.8 to 0.9 Å off their sites.", "HSE06 often makes so wide a gap too narrow, by a few tenths of an eV or, in the widest, by over 2 eV, so levels may lie further from one edge or both than is given, and one just inside the true gap may be missed.", "The remaining notes are on the crystal's structure and ground state.", "The crystal's relaxation moved far from the starting structure."], "on_the_method": {"known_error": "Twenty donors' levels were 0.13 eV from measured ones on average, but the eight deeper than 0.1 eV were 0.3 off and the worst 1.2."}}, "run_times": {"this_property": ["Our DFT code, r²SCAN single point (18 atoms, 45 k-points): 8 s on 4 vCPUs (Intel Xeon 6975P-C).", "Our DFT code, HSE06 single point (18 atoms, 24 k-points): 36 s on 16 vCPUs (AMD EPYC).", "Our DFT code, r²SCAN single point with band energies (18 atoms, 90 k-points, bands at 4 k-points): 16 s on 4 vCPUs (AMD EPYC).", "Our DFT code, r²SCAN DFPT Γ-point phonons, permittivity and Born charges with their ground state (18 atoms, 45 k-points, further k-points of its own for the field's response): 29 s on 16 vCPUs (AMD EPYC).", "pydefect, finite-size charge corrections, 12 runs: 2 to 3 s each on 4 vCPUs (Intel Xeon), summing to 31 s.", "Its runs, timed or not, include those on the perfect crystal, and the semilocal search for the defect's structures."]}}